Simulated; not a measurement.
{"material": "ZrGa on CdTe(001)", "family": "metallic compounds on III–V and II–VI semiconductors", "design": {"semiconductor": "CdTe", "face": "(001)", "contact": "ZrGa"}, "name": "ZrGa on CdTe(001)", "semiconductor": "CdTe", "semiconductor_face": "(001)", "contact": "ZrGa", "contact_structure": "relaxed from COD 1522708", "contact_space_group": "I4_1/amd", "spin": "none, so any magnetic order is left out", "terminating_element": null, "segregated_element": null, "method": "Periodic cells of alternating semiconductor and contact, each with two interfaces and its own orientation of the contact, which takes the strain. The learned potential PET-MAD chose each cell's endings and arrangement. Our DFT code then relaxed all but the semiconductor's middle in r²SCAN (PAW, 480 eV). A barrier joins r²SCAN's Fermi level to the bulk's HSE06 band edges through the electrostatic potential in that middle, with spin–orbit coupling in the valence edge. It and the interface energy are means of the cell's two interfaces. The interface energy is against the bulk semiconductor and the strained contact, whose strain energy is the learned potential's, at the chemical potentials given, which are in the middle of any range that is left free, and against the pure element for any added atoms. That with no reservoir has each cell at the potentials that favour it least, of those that the two crystals allow. A relaxation has settled once its forces are under 0.12 eV/Å and the next step promises under 0.03 eV, or once they are under 0.35 eV/Å and two steps have gained under 0.03 eV.", "check_against_measurements": {"summary": "This method failed its comparison with measurements on such contacts. Against 47 published barriers of cleanly laid contacts on III–V crystals, nearly all pure metals and two on an antimony-covered face, it was 0.30 eV off (root mean square), and 0.19 eV too low on average. The difference between two contacts on one crystal was 0.22 eV off, which is worse than the 0.17 eV of predicting none, though the difference between two semiconductors under one metal did beat that. These compounds, the ordered alloys and interface energies are unchecked. So these values are this method's, and aren't known to be a real contact's.", "properties": {}}, "notes": ["with one cell, the barrier is that of the arrangement found, and another search could give a different one", "every interface is clean and at 0 K; the search lets the outer 3 to 4 Å of each crystal mix, which for a reactive metal can take up most or all of the contact, as that may be only 11 Å thick", "the search is short and can miss the lowest arrangement, and the barriers have no image lowering or band bending", "the k-mesh is shifted to leave out the zone's centre, so states at a band's very edge aren't sampled; a negative barrier means that the Fermi level lies in the band, and its size is rough", "VASP supplied the band edges' small steps from the k-mesh to the true extrema, and the spin–orbit shift", "the comparison with measurements above has no II–VI crystal; in a separate one, electron barriers on ZnS, ZnTe and CdTe were nearly 0.4 eV too low"], "caution": "Some of these results are doubtful; see the notes after them.", "electron_barrier_eV": 0.35, "hole_barrier_eV": 0.89, "hse06_band_gap_eV": 1.24, "interface_energy_J_per_m2": 0.14, "interface_energy_with_no_reservoir_J_per_m2": 1.29, "values_are": "means over the cells", "cells_without_a_result": 0, "barrier_standard_error_eV": 0.14, "barrier_standard_error_is": "from the 0.14 eV by which such a contact's cells usually scatter", "chemical_potentials_against_the_elements_eV": {"Cd": -0.57, "Te": -0.57, "Zr": -0.73, "Ga": -0.73}, "cells": [{"contact_face": "(001)", "contact_strains_percent": [-5.3, -5.3], "area_angstrom2": 107.6, "formula": "Cd34Ga49Te42Zr64", "electron_barrier_eV": 0.35, "hole_barrier_eV": 0.89, "interface_energy_J_per_m2": 0.14, "rough_electron_barriers_at_the_semiconductors_upper_and_lower_faces_from_the_field_in_its_middle_eV": [0.24, 0.46], "k_mesh": [4, 4, 1], "largest_force_eV_per_angstrom": 0.068, "relaxation_settled": true, "thickest_mixed_layer_angstrom": 0.0, "contact_atoms": 113, "contact_atoms_over_3.6_angstrom_from_the_semiconductors": 84, "structure_from_the_learned_potential": {"lattice_angstrom": [[4.639, 9.278, 0.0], [-9.278, 4.639, 0.0], [-3.804, -2.346, 43.8]], "species": ["Ga", "Ga", "Ga", "Ga", "Ga", "Ga", "Ga", "Ga", "Zr", "Zr", "Zr", "Zr", "Zr", "Zr", "Zr", "Zr", "Zr", "Zr", "Zr", "Zr", "Zr", "Zr", "Zr", "Zr", "Ga", "Te", "Te", "Te", "Te", "Te", "Te", "Cd", "Cd", "Cd", "Cd", "Cd", "Te", "Te", "Te", "Te", "Te", "Cd", "Cd", "Cd", "Cd", "Cd", "Te", "Te", "Te", "Te", "Te", "Cd", "Cd", "Cd", "Cd", "Cd", "Te", "Te", "Te", "Te", "Te", "Cd", "Cd", "Cd", "Cd", "Cd", "Te", "Te", "Te", "Te", "Te", "Cd", "Cd", "Cd", "Cd", "Cd", "Te", "Te", "Te", "Te", "Te", "Cd", "Cd", "Cd", "Cd", "Cd", "Te", "Te", "Te", "Te", "Te", "Cd", "Cd", "Cd", "Cd", "Te", "Te", "Te", "Te", "Te", "Te", "Zr", "Zr", "Zr", "Zr", "Zr", "Zr", "Zr", "Zr", "Zr", "Zr", "Zr", "Zr", "Zr", "Zr", "Zr", "Zr", "Ga", "Ga", "Ga", "Ga", "Ga", "Ga", "Ga", "Ga", "Ga", "Ga", "Ga", "Ga", "Ga", "Ga", "Ga", "Ga", "Zr", "Zr", "Zr", "Zr", "Zr", "Zr", "Zr", "Zr", "Zr", "Zr", "Zr", "Zr", "Zr", "Zr", "Zr", "Zr", "Ga", "Ga", "Ga", "Ga", "Ga", "Ga", "Ga", "Ga", "Ga", "Ga", "Ga", "Ga", "Ga", "Ga", "Ga", "Ga", "Zr", "Zr", "Zr", "Zr", "Zr", "Zr", "Zr", "Zr", "Zr", "Zr", "Zr", "Zr", "Zr", "Zr", "Zr", "Zr", "Ga", "Ga", "Ga", "Ga", "Ga", "Ga", "Ga", "Ga"], "cartesian_positions_angstrom": [[-1.878, 6.978, -15.9], [-0.714, 3.494, -15.89], [-4.17, 2.339, -15.889], [1.636, 8.146, -15.887], [-5.34, 5.825, -15.883], [-3.015, 10.459, -15.877], [-6.49, 9.303, -15.844], [-8.811, 4.666, -15.861], [-5.327, 11.623, -15.023], [0.453, 5.812, -15.046], [-0.694, 9.294, -15.032], [-3.034, 4.658, -15.006], [-6.49, 3.509, -14.997], [-7.66, 6.984, -14.996], [-4.19, 8.139, -14.986], [-1.848, 1.181, -14.976], [-4.17, 2.33, -13.11], [-2.992, 10.463, -13.098], [-0.682, 3.509, -13.102], [1.616, 8.131, -13.101], [-5.375, 5.833, -13.098], [-1.86, 6.971, -13.12], [-8.756, 4.744, -13.028], [-6.586, 9.249, -12.96], [0.412, 5.842, -12.266], [-5.336, 11.633, -11.968], [-4.154, 8.124, -11.897], [-0.688, 9.266, -11.864], [-1.862, 1.196, -11.834], [-6.468, 3.489, -11.824], [-3.002, 4.67, -11.83], [-7.676, 6.978, -11.248], [-8.924, 4.733, -9.76], [0.679, 4.74, -9.789], [-5.692, 9.325, -9.568], [-4.729, 4.622, -9.239], [-4.65, 11.651, -8.162], [-0.011, 11.34, -8.338], [0.05, 7.096, -8.38], [-4.637, 7.081, -8.045], [-0.053, 2.442, -8.136], [2.197, 6.976, -6.575], [-2.479, 2.327, -6.546], [-2.088, 6.941, -6.57], [-2.231, 11.58, -6.576], [-7.033, 6.952, -6.484], [2.32, 9.278, -4.92], [-2.32, 4.639, -4.92], [-2.32, 9.278, -4.92], [-6.959, 4.639, -4.92], [-6.959, 9.278, -4.92], [-4.639, 9.278, -3.28], [0.0, 0.0, -3.28], [0.0, 4.639, -3.28], [0.0, 9.278, -3.28], [-4.639, 4.639, -3.28], [-4.639, 11.598, -1.64], [0.0, 2.32, -1.64], [0.0, 6.959, -1.64], [0.0, 11.598, -1.64], [-4.639, 6.959, -1.64], [-2.32, 6.959, 0.0], [-2.32, 11.598, 0.0], [-6.959, 6.959, 0.0], [2.32, 6.959, 0.0], [-2.32, 2.32, 0.0], [-2.32, 9.278, 1.64], [-6.959, 4.639, 1.64], [-6.959, 9.278, 1.64], [2.32, 9.278, 1.64], [-2.32, 4.639, 1.64], [0.0, 4.639, 3.28], [0.0, 9.278, 3.28], [-4.639, 4.639, 3.28], [-4.639, 9.278, 3.28], [0.0, 0.0, 3.28], [0.0, 6.959, 4.92], [0.0, 11.598, 4.92], [-4.639, 6.959, 4.92], [-4.639, 11.598, 4.92], [0.0, 2.32, 4.92], [-6.994, 7.029, 6.627], [2.332, 6.863, 6.575], [-2.297, 2.208, 6.503], [-2.318, 7.066, 6.525], [-2.348, 11.596, 6.537], [-7.352, 4.634, 8.196], [2.697, 9.234, 8.163], [-6.594, 9.3, 8.28], [-2.565, 9.301, 8.256], [-2.112, 4.588, 8.213], [0.071, 9.221, 8.513], [-4.75, 4.577, 8.668], [1.552, 5.024, 10.777], [-1.389, 4.162, 10.988], [-5.058, 2.895, 11.585], [-3.96, 11.001, 11.621], [-6.272, 6.436, 11.692], [0.729, 8.629, 11.688], [-0.465, 0.635, 11.702], [-2.726, 7.451, 11.725], [-7.419, 4.069, 12.883], [-1.608, 9.83, 12.889], [3.018, 7.472, 12.923], [-2.751, 1.781, 12.922], [-5.121, 8.724, 12.931], [0.665, 3.021, 12.95], [-3.903, 5.175, 12.94], [-0.358, 6.235, 12.95], [-5.085, 2.892, 14.791], [-3.923, 11.009, 14.802], [-6.246, 6.391, 14.822], [0.726, 8.67, 14.819], [-0.451, 0.591, 14.825], [-2.752, 7.506, 14.83], [-1.61, 4.048, 14.878], [1.89, 5.209, 14.894], [-7.402, 4.058, 15.687], [-1.598, 9.844, 15.688], [-2.781, 1.722, 15.712], [3.056, 7.541, 15.715], [-5.055, 8.69, 15.718], [-3.942, 5.207, 15.718], [0.717, 2.892, 15.734], [-0.437, 6.367, 15.733], [-7.979, 5.786, 17.3], [-2.181, 11.589, 17.279], [-3.347, 3.467, 17.305], [2.457, 9.27, 17.3], [-5.652, 10.431, 17.306], [-4.5, 6.948, 17.305], [-1.02, 8.112, 17.299], [0.139, 4.629, 17.328], [-6.818, 8.11, 18.15], [-5.665, 4.628, 18.145], [-2.183, 5.787, 18.149], [-1.025, 2.309, 18.149], [-4.497, 12.75, 18.144], [-3.336, 9.269, 18.144], [0.134, 10.427, 18.144], [1.302, 6.948, 18.149], [0.137, 4.63, 20.176], [-7.982, 5.791, 20.166], [-4.502, 6.95, 20.167], [-3.346, 3.469, 20.167], [2.456, 9.27, 20.165], [-5.659, 10.43, 20.168], [-2.183, 11.589, 20.159], [-1.023, 8.109, 20.165], [-1.023, 2.311, 21.018], [-4.502, 12.75, 21.014], [-5.662, 4.631, 21.015], [0.137, 10.429, 21.014], [1.298, 6.951, 21.017], [-6.82, 8.11, 21.018], [-3.341, 9.27, 21.014], [-2.183, 5.79, 21.017], [0.718, 2.894, 22.622], [-7.404, 4.055, 22.617], [-3.922, 5.211, 22.62], [-2.764, 1.734, 22.62], [3.037, 7.534, 22.62], [-5.08, 8.692, 22.62], [-1.603, 9.851, 22.616], [-0.442, 6.372, 22.62], [-1.601, 4.053, 23.469], [-0.444, 0.576, 23.472], [-6.242, 6.374, 23.466], [-5.086, 2.893, 23.461], [0.717, 8.692, 23.468], [1.879, 5.214, 23.47], [-3.922, 11.012, 23.465], [-2.762, 7.531, 23.466], [0.718, 2.898, 25.491], [-7.409, 4.06, 25.482], [-3.92, 5.21, 25.491], [-2.766, 1.739, 25.49], [3.039, 7.537, 25.488], [-5.08, 8.695, 25.492], [-1.603, 9.849, 25.479], [-0.439, 6.37, 25.487], [-1.595, 4.05, 26.335], [-0.448, 0.586, 26.34], [-6.242, 6.378, 26.324], [-5.093, 2.891, 26.317], [0.719, 8.69, 26.332], [1.88, 5.222, 26.341], [-3.918, 11.017, 26.332], [-2.757, 7.534, 26.325]]}, "structure_relaxed_in_r2scan": {"lattice_angstrom": [[4.639, 9.278, 0.0], [-9.278, 4.639, 0.0], [-3.797, -2.347, 43.785]], "species": ["Ga", "Ga", "Ga", "Ga", "Ga", "Ga", "Ga", "Ga", "Zr", "Zr", "Zr", "Zr", "Zr", "Zr", "Zr", "Zr", "Zr", "Zr", "Zr", "Zr", "Zr", "Zr", "Zr", "Zr", "Ga", "Te", "Te", "Te", "Te", "Te", "Te", "Cd", "Cd", "Cd", "Cd", "Cd", "Te", "Te", "Te", "Te", "Te", "Cd", "Cd", "Cd", "Cd", "Cd", "Te", "Te", "Te", "Te", "Te", "Cd", "Cd", "Cd", "Cd", "Cd", "Te", "Te", "Te", "Te", "Te", "Cd", "Cd", "Cd", "Cd", "Cd", "Te", "Te", "Te", "Te", "Te", "Cd", "Cd", "Cd", "Cd", "Cd", "Te", "Te", "Te", "Te", "Te", "Cd", "Cd", "Cd", "Cd", "Cd", "Te", "Te", "Te", "Te", "Te", "Cd", "Cd", "Cd", "Cd", "Te", "Te", "Te", "Te", "Te", "Te", "Zr", "Zr", "Zr", "Zr", "Zr", "Zr", "Zr", "Zr", "Zr", "Zr", "Zr", "Zr", "Zr", "Zr", "Zr", "Zr", "Ga", "Ga", "Ga", "Ga", "Ga", "Ga", "Ga", "Ga", "Ga", "Ga", "Ga", "Ga", "Ga", "Ga", "Ga", "Ga", "Zr", "Zr", "Zr", "Zr", "Zr", "Zr", "Zr", "Zr", "Zr", "Zr", "Zr", "Zr", "Zr", "Zr", "Zr", "Zr", "Ga", "Ga", "Ga", "Ga", "Ga", "Ga", "Ga", "Ga", "Ga", "Ga", "Ga", "Ga", "Ga", "Ga", "Ga", "Ga", "Zr", "Zr", "Zr", "Zr", "Zr", "Zr", "Zr", "Zr", "Zr", "Zr", "Zr", "Zr", "Zr", "Zr", "Zr", "Zr", "Ga", "Ga", "Ga", "Ga", "Ga", "Ga", "Ga", "Ga"], "cartesian_positions_angstrom": [[-1.883, 6.973, -15.918], [-0.721, 3.495, -15.912], [-4.185, 2.33, -15.901], [1.64, 8.149, -15.902], [-5.355, 5.827, -15.899], [-3.014, 10.456, -15.892], [-6.492, 9.304, -15.862], [-8.825, 4.665, -15.86], [-5.329, 11.615, -15.024], [0.449, 5.822, -15.068], [-0.696, 9.282, -15.03], [-3.043, 4.654, -15.031], [-6.5, 3.506, -14.997], [-7.671, 6.994, -14.985], [-4.186, 8.138, -14.989], [-1.865, 1.184, -14.965], [-4.19, 2.322, -13.13], [-2.993, 10.462, -13.121], [-0.719, 3.528, -13.137], [1.618, 8.127, -13.111], [-5.404, 5.839, -13.134], [-1.846, 6.969, -13.137], [-8.764, 4.757, -13.027], [-6.55, 9.267, -13.011], [0.419, 5.805, -12.27], [-5.344, 11.635, -11.962], [-4.164, 8.094, -11.878], [-0.688, 9.255, -11.858], [-1.845, 1.226, -11.798], [-6.472, 3.495, -11.83], [-3.027, 4.677, -11.864], [-7.684, 7.026, -11.25], [-8.882, 4.784, -9.728], [0.609, 4.754, -9.803], [-5.821, 9.306, -9.535], [-4.612, 4.587, -9.139], [-4.635, 11.649, -8.184], [-0.012, 11.29, -8.328], [0.06, 7.128, -8.382], [-4.61, 7.074, -8.045], [-0.087, 2.48, -8.099], [2.221, 6.98, -6.594], [-2.494, 2.322, -6.533], [-2.068, 6.94, -6.57], [-2.247, 11.582, -6.583], [-7.03, 6.954, -6.503], [2.32, 9.278, -4.92], [-2.32, 4.639, -4.92], [-2.32, 9.278, -4.92], [-6.959, 4.639, -4.92], [-6.959, 9.278, -4.92], [-4.639, 9.278, -3.28], [0.0, 0.0, -3.28], [0.0, 4.639, -3.28], [0.0, 9.278, -3.28], [-4.639, 4.639, -3.28], [-4.639, 11.598, -1.64], [0.0, 2.32, -1.64], [0.0, 6.959, -1.64], [0.0, 11.598, -1.64], [-4.639, 6.959, -1.64], [-2.32, 6.959, 0.0], [-2.32, 11.598, 0.0], [-6.959, 6.959, 0.0], [2.32, 6.959, 0.0], [-2.32, 2.32, 0.0], [-2.32, 9.278, 1.64], [-6.959, 4.639, 1.64], [-6.959, 9.278, 1.64], [2.32, 9.278, 1.64], [-2.32, 4.639, 1.64], [0.0, 4.639, 3.28], [0.0, 9.278, 3.28], [-4.639, 4.639, 3.28], [-4.639, 9.278, 3.28], [0.0, 0.0, 3.28], [0.0, 6.959, 4.92], [0.0, 11.598, 4.92], [-4.639, 6.959, 4.92], [-4.639, 11.598, 4.92], [0.0, 2.32, 4.92], [-7.005, 7.03, 6.654], [2.327, 6.875, 6.587], [-2.302, 2.216, 6.507], [-2.321, 7.097, 6.528], [-2.352, 11.602, 6.549], [-7.356, 4.63, 8.212], [2.709, 9.246, 8.155], [-6.513, 9.31, 8.275], [-2.555, 9.316, 8.267], [-2.111, 4.594, 8.226], [0.085, 9.236, 8.545], [-4.749, 4.597, 8.655], [1.44, 4.981, 10.72], [-1.39, 4.144, 11.034], [-5.052, 2.893, 11.594], [-3.973, 10.998, 11.624], [-6.279, 6.469, 11.687], [0.742, 8.585, 11.686], [-0.478, 0.69, 11.703], [-2.71, 7.407, 11.713], [-7.425, 4.089, 12.906], [-1.608, 9.808, 12.913], [3.038, 7.492, 12.974], [-2.78, 1.767, 12.974], [-5.101, 8.726, 12.97], [0.684, 3.054, 12.975], [-3.919, 5.167, 12.977], [-0.348, 6.211, 12.972], [-5.097, 2.886, 14.806], [-3.914, 11.014, 14.817], [-6.244, 6.398, 14.841], [0.726, 8.664, 14.842], [-0.455, 0.6, 14.841], [-2.755, 7.5, 14.843], [-1.622, 4.043, 14.866], [1.9, 5.218, 14.892], [-7.405, 4.063, 15.705], [-1.601, 9.838, 15.707], [-2.79, 1.721, 15.742], [3.063, 7.547, 15.745], [-5.049, 8.695, 15.745], [-3.948, 5.202, 15.743], [0.714, 2.898, 15.754], [-0.442, 6.36, 15.753], [-7.981, 5.794, 17.304], [-2.182, 11.59, 17.282], [-3.35, 3.467, 17.317], [2.456, 9.272, 17.314], [-5.652, 10.433, 17.318], [-4.501, 6.949, 17.313], [-1.021, 8.106, 17.302], [0.137, 4.63, 17.34], [-6.817, 8.111, 18.159], [-5.67, 4.633, 18.162], [-2.187, 5.788, 18.159], [-1.027, 2.31, 18.158], [-4.495, 12.757, 18.164], [-3.33, 9.27, 18.161], [0.129, 10.422, 18.164], [1.301, 6.952, 18.161], [0.137, 4.632, 20.185], [-7.98, 5.794, 20.178], [-4.501, 6.949, 20.179], [-3.347, 3.468, 20.178], [2.457, 9.273, 20.18], [-5.657, 10.433, 20.18], [-2.182, 11.591, 20.175], [-1.023, 8.107, 20.177], [-1.023, 2.311, 21.018], [-4.503, 12.753, 21.017], [-5.663, 4.633, 21.018], [0.137, 10.426, 21.015], [1.3, 6.953, 21.016], [-6.819, 8.113, 21.016], [-3.341, 9.269, 21.013], [-2.183, 5.79, 21.018], [0.719, 2.892, 22.609], [-7.405, 4.057, 22.607], [-3.923, 5.21, 22.608], [-2.765, 1.732, 22.607], [3.036, 7.536, 22.612], [-5.078, 8.691, 22.608], [-1.604, 9.848, 22.607], [-0.439, 6.372, 22.608], [-1.6, 4.052, 23.446], [-0.448, 0.579, 23.459], [-6.24, 6.372, 23.448], [-5.088, 2.892, 23.439], [0.716, 8.693, 23.458], [1.88, 5.213, 23.449], [-3.922, 11.013, 23.444], [-2.759, 7.526, 23.445], [0.724, 2.9, 25.464], [-7.416, 4.06, 25.463], [-3.917, 5.206, 25.469], [-2.773, 1.736, 25.464], [3.043, 7.536, 25.468], [-5.08, 8.691, 25.459], [-1.602, 9.846, 25.46], [-0.438, 6.368, 25.464], [-1.591, 4.045, 26.312], [-0.452, 0.588, 26.318], [-6.241, 6.375, 26.305], [-5.097, 2.888, 26.291], [0.719, 8.684, 26.316], [1.883, 5.222, 26.331], [-3.921, 11.01, 26.315], [-2.759, 7.529, 26.304]]}}], "notes_on_the_results": {"notes": ["in cell 1 the two interfaces together are rich in the semiconductor's anions, as the search could choose among a face's endings and add atoms; a real contact with fewer to draw on could have another barrier", "the search could add or remove atoms at the chemical potentials given, as if from a reservoir, and the interface energy includes what that gained; had the two crystals been their only source, with pure elements left over, the same cells would give 1.29 J/m², or less if those elements reacted in turn", "the calculated gap is 0.2 to 0.4 eV narrower than the measured one"]}, "run_times": ["structure search with the learned potential PET-MAD (189 atoms): 1,561 s on 16 vCPUs (AMD EPYC).", "r²SCAN relaxation in our DFT code (189 atoms): 195 s on 60 vCPUs (Intel Xeon).", "r²SCAN single point in our DFT code (189 atoms): 3,242 s on 60 vCPUs (Intel Xeon)."]}